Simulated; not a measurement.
{"formula": "BaAg(SO4)2", "space_group": "C2/m", "property": "effective masses", "method": {"name": "r²SCAN without spin–orbit coupling or phonons, as the bare bands' conductivity masses, averaged over each edge's carriers at 300 K", "program": "The DFT code and BoltzTraP2 26.3.1", "known_error": "We have no test on magnets or on bands as narrow as its electrons' and holes', whose masses depend strongly on the functional, and whose real carriers often hop as small polarons."}, "notes": ["A carrier's mass is the harmonic mean over directions.", "The distance to the next band is the least at one k-point, among the states within 0.1 eV of the edge.", "The masses are averaged over magnetic domains.", "The moments are held in their order, which a real crystal may have lost at 300 K. Another order, even of nearly the same energy, can halve or double a heavy mass.", "Values are capped at 50 mₑ. A heavier mass is only rough, and the interpolation's noise can make it far too light.", "The remaining notes are on the crystal's structure and ground state.", "r²SCAN can choose the wrong magnetic order, or give one to a crystal that really has none."], "caution": "Some of these results are doubtful; see the notes after them.", "values": {"electron_mass_mₑ": 6.4, "electron_masses_by_direction_mₑ": {"along b": 2.3, "at 8° from [101]": 26, "at 4° from [10−1]": "over 50"}, "electron_density_of_states_mass_mₑ": 12, "effective_density_of_conduction_states_at_300_K_per_cm3": 1e+21, "distance_to_the_next_conduction_band_of_its_spin_eV": 4.3, "hole_mass_mₑ": 9.0, "hole_masses_by_direction_mₑ": {"at 10° from [101]": 6.8, "along b": 8.0, "at 14° from [10−1]": 16}, "hole_density_of_states_mass_mₑ": 9.6, "effective_density_of_valence_states_at_300_K_per_cm3": 7.5e+20, "distance_to_the_next_valence_band_of_its_spin_eV": 0.13}, "structure": {"cell": {"a": 8.626, "b": 5.254, "c": 8.009, "beta": 92.51}, "sites": [["Ag", "2a", 0, 0, 0], ["Ba", "2c", 0, 0, 0.5], ["S", "4i", 0.3878, 0, 0.7776], ["O", "4i", 0.276, 0, 0.9053], ["O", "4i", 0.321, 0, 0.6029], ["O", "8j", 0.0087, 0.2694, 0.2082]], "relaxed_in": "r²SCAN", "starting_structure": "a calculated one, made by putting other elements into a structure from the Materials Project or the Crystallography Open Database and relaxing it with the learned potential PET-OMat"}, "ground_state": {"method": "r²SCAN", "program": "dft", "energy_above_hull_meV_per_atom": 43, "magnetic_order": "antiferromagnetic"}, "notes_on_the_results": {"notes": ["Electrons: 2.34 mₑ along b, 25.8 at 8° from [101] and 170 at 4° from [10−1], with a harmonic mean of 6.35. Their density-of-states mass, with all bands and valleys, is 11.8 mₑ. At the edge's own wavevector, the next band of its spin lies 5.37 eV higher. Among the states within 0.1 eV of the edge, that vertical distance falls to about 4.30 eV.", "The gap of these bands, 0.87 eV, is well under HSE06's, 2.23, so their edges may be other states than the real ones, or have other shapes.", "The magnetic cell is twice as large as the crystal's primitive cell. That folds the bands, so the next band can be the same one, brought from another wavevector.", "The remaining notes are on the crystal's structure and ground state.", "Without a U, the gap in r²SCAN of a compound with moments on an open d shell can be several times too narrow."]}, "run_times": {"this_property": ["r²SCAN single point with band energies, 5 runs (24 atoms, 112 k-points, spin-polarised): from 25 s (bands at 2 k-points) to 72 s (bands at 320 k-points) on 16 vCPUs (AMD EPYC), summing to 4.4 min.", "BoltzTraP2, band interpolation and Boltzmann transport (24 atoms, 8 bands, 346 irreducible k-points): 6 s on 4 vCPUs (AMD EPYC).", "Together these used 70 vCPU-minutes."]}}